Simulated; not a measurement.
{"formula": "YbPdF6", "space_group": "R-3", "property": "band gap", "method": {"name": "HSE06, without phonons or spin–orbit coupling", "program": "dft", "known_error": "In our one test on a magnet of a 4d or 5d metal HSE06's gap was about 2 eV wider than the measured one, and in 44 magnetic insulators of 3d metals it missed by 0.7 eV on average."}, "notes": ["The least direct gap is taken within one spin.", "HSE06's band edges were sought on its k-mesh, at points where the ground state's bands lie at or near their edges, and where its own levels pointed to a narrower gap. So a place that symmetry doesn't fix is usually taken from those bands, and is only rough.", "Spin–orbit coupling, which is left out, splits a partly filled f shell, and may change this gap markedly.", "Coordinates of k are in the reciprocal axes of the conventional cell.", "The remaining notes are on the crystal's structure and ground state.", "r²SCAN binds trivalent Yb too weakly, by about 0.6 eV for each Yb atom beyond its usual error, and divalent YbCl₂ by 0.4, in our tests against measurement. It also puts Yb's filled 4f levels too high, which narrows the gap of a compound of divalent Yb or closes it.", "r²SCAN can choose the wrong magnetic order, or give one to a crystal that really has none."], "caution": "The crystal's structure or ground state is in some doubt; see the notes after the results.", "values": {"band_gap_eV": 2.43, "gap_type": "indirect", "valence_top_at": "zone-boundary point k = (0.5, 0, 0.5)", "conduction_bottom_at": "zone-boundary point k = (0, 0.5, 1)", "least_direct_gap_eV": 2.58, "least_direct_gap_at": "near k = (0.01, 0.31, 0.44)", "band_gap_with_spin_orbit_eV": null}, "structure": {"cell": {"a": 5.271, "c": 14.728}, "sites": [["Yb", "3a", 0, 0, 0], ["Pd", "3b", 0, 0, 0.5], ["F", "18f", 0.022, 0.3186, 0.5811]], "relaxed_in": "r²SCAN", "starting_structure": "a calculated one from the Alexandria database"}, "ground_state": {"method": "r²SCAN", "program": "dft", "energy_above_hull_meV_per_atom": 84, "band_gap_eV": 0.48, "band_gap_with_spin_orbit_eV": 0.44, "magnetic_order": "ferrimagnetic"}, "notes_on_the_results": {"notes": ["Both edges belong to the spin of the negative moments.", "HSE06 with spin–orbit coupling isn't set up here for magnets. The change that the coupling makes in r²SCAN would leave a gap of 2.40 eV, but what it does to this partly filled shell there needn't hold in HSE06.", "The remaining notes are on the crystal's structure and ground state.", "A distortion to a lower symmetry strains the crystal by up to 2.3% and shifts atoms by up to 0.07 Å, which is averaged out in the structure that is given."]}, "run_times": {"this_property": ["HSE06 single point with band energies, 2 runs (8 atoms, 60 k-points, spin-polarised): 5.8 min (bands at 8 k-points) and 6.9 min (bands at 1 k-point) on 16 vCPUs (Intel Xeon)."]}}